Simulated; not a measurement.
{"formula": "NiCuZn4", "space_group": "C2/m", "property": "orbital make-up of the electronic states", "method": {"name": "r²SCAN, with Löwdin's projections of the states", "program": "our DFT code", "known_error": "In our tests on 61 crystals, our DFT code and VASP agreed within 0.05 eV on a centre and 1 point on a share nine times in ten, but another choice of orbitals often changes a share by 10 to 60% of itself, and typically moves a centre by 0.1 eV, or by 0.3 for an early metal's d and 0.7 for a metal's p."}, "notes": ["Our DFT code projects the states on free atoms' orbitals, made orthogonal by Löwdin's method, and our own script averages over energy, so counts and shares are approximate.", "A shell's centre is the mean energy of the middle 80% of its filled states, over all its element's atoms, and its marks are the means around their 10% and 90% points. Its count includes its share of the bonds, so a formally empty shell has one too.", "In our tests against measurement (in arXiv:1505.05245 and arXiv:2007.11150), r²SCAN put the d states of Zn and Cd 1.6 to 3.2 eV too high.", "Energies are from the Fermi level, and states are counted down to −12 eV, or −17 for Zn 3d. A shell may have gaps between its marks, so its centre is a mean and needn't be a level. Weight in a distant band can pull a mark far out, and the centre too.", "Densities of states are of both spins, and are converged to about 5%, except beside narrow peaks and in dips. Those at the Fermi level are averaged over about 0.1 eV, so beside a steep edge they take in its tail."], "caution": "Some of these results are doubtful; see the notes after them.", "values": {"filled_shells": {"Ni 3d": {"electrons_per_atom": 9.1, "centre_eV": -1.74, "lower_mark_eV": -3.2, "upper_mark_eV": -0.8}, "Cu 3d": {"electrons_per_atom": 9.8, "centre_eV": -3.5, "lower_mark_eV": -4.6, "upper_mark_eV": -2.6}, "Zn 3d": {"electrons_per_atom": 10.0, "centre_eV": -7.79, "lower_mark_eV": -8.4, "upper_mark_eV": -7.2}}, "states_at_the_fermi_level_per_eV_per_atom": 0.27, "mean_states_per_eV_per_atom_in_ranges_from_the_fermi_level": {"−1.5 to 0 eV": 0.57, "−0.3 to 0 eV": 0.31, "0 to 0.3 eV": 0.26, "0 to 1.5 eV": 0.21}, "shares_at_the_fermi_level_percent": {"Ni 3d": 31, "Cu 3d": 4, "Zn 3d": 2, "the rest": 64}, "states_at_the_fermi_level_per_eV_per_atom_of_its_element": {"Ni 3d": 0.5, "Cu 3d": 0.057, "Zn 3d": 0.006}}, "structure": {"cell": {"a": 9.166, "b": 2.979, "c": 5.853, "beta": 108.69}, "sites": [["Ni", "2a", 0, 0, 0], ["Cu", "2c", 0, 0, 0.5], ["Zn", "4i", 0.3393, 0, 0.6763], ["Zn", "4i", 0.3422, 0, 0.1645]], "relaxed_in": "r²SCAN", "starting_structure": "a calculated one from the Alexandria database"}, "ground_state": {"method": "r²SCAN", "program": "our DFT code", "energy_above_hull_meV_per_atom": 47, "magnetic_order": "none"}, "notes_on_the_results": {"notes": ["Within 1.5 eV of the Fermi level the density of states, per eV and atom and averaged over about 0.1 eV, is highest (1.26) at −1.35 eV. It stays above half of that from −2.43 to −1.18 eV, which reaches beyond those 1.5 eV. Within 1.5 eV of the Fermi level it is lowest (0.15) at the upper end of that range.", "The rest of the states lies in shells that aren't named, such as most elements' outer s, or in no orbital, as between the atoms. At the Fermi level it is so large that the named shells are a poor description. Most metals' empty p shells aren't projected on, so their neighbours' counts and shares take in part of that weight.", "The remaining notes are on the crystal's structure and ground state.", "The crystal's relaxation moved far from the starting structure."]}, "run_times": {"this_property": ["Our DFT code, r²SCAN single point with density of states (6 atoms, 1,183 k-points, 6,348-point k-mesh for the density of states): 35 s on 16 vCPUs (AMD EPYC)."]}}